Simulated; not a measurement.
{"formula": "C10H15NO2", "space_group": "P-1", "property": "electric field gradients and quadrupole couplings", "method": {"name": "r²SCAN+rVV10", "program": "dft", "known_error": "In our tests on 74 crystals, 83 quadrupole couplings of various elements lay typically 10% from the measured ones, and within 25% four times in five, though small ones can be far off."}, "notes": ["The gradients are for atoms at rest. Vzz is the tensor's principal value of largest size. A coupling is the size of eQVzz/h, for the isotope's tabulated quadrupole moment Q (Stone, IAEA, INDC(NDS)-0833, 2021). A site's number counts its element's sites in the structure's order.", "Our tests had no ²H, and no ¹⁴N in a molecule. Where water or a CH₃, NH₃ or NH₄ group turns, a measured coupling is an average, and can be far smaller.", "The remaining notes are on the crystal's structure and ground state.", "In a crystal of molecules, the gap in r²SCAN+rVV10 was typically 35 to 45% narrower than by G₀W₀ in our tests."], "caution": "Some of these results are doubtful; see the notes after them.", "values": {"sites": {"C1": {"Vzz_1e21_V_per_m2": 1.2, "asymmetry": 0.41}, "C2": {"Vzz_1e21_V_per_m2": -0.65, "asymmetry": 0.87}, "C3": {"Vzz_1e21_V_per_m2": -1.97, "asymmetry": 0.75}, "C4": {"Vzz_1e21_V_per_m2": 2.3, "asymmetry": 0.8}, "C5": {"Vzz_1e21_V_per_m2": 4.61, "asymmetry": 0.08}, "C6": {"Vzz_1e21_V_per_m2": 0.51, "asymmetry": 0.94}, "C7": {"Vzz_1e21_V_per_m2": 1.11, "asymmetry": 0.36}, "C8": {"Vzz_1e21_V_per_m2": 0.75, "asymmetry": 0.63}, "C9": {"Vzz_1e21_V_per_m2": 0.75, "asymmetry": 0.15}, "C10": {"Vzz_1e21_V_per_m2": 2.12, "asymmetry": 0.57}, "H1": {"Vzz_1e21_V_per_m2": 2.76, "asymmetry": 0.02, "isotope": "2H", "quadrupole_coupling_size_MHz": 0.191, "highest_NQR_line_MHz": 0.144}, "H2": {"Vzz_1e21_V_per_m2": 2.59, "asymmetry": 0.02, "isotope": "2H", "quadrupole_coupling_size_MHz": 0.179, "highest_NQR_line_MHz": 0.135}, "H3": {"Vzz_1e21_V_per_m2": 2.68, "asymmetry": 0.01, "isotope": "2H", "quadrupole_coupling_size_MHz": 0.185, "highest_NQR_line_MHz": 0.139}, "H4": {"Vzz_1e21_V_per_m2": 2.76, "asymmetry": 0.03, "isotope": "2H", "quadrupole_coupling_size_MHz": 0.191, "highest_NQR_line_MHz": 0.144}, "H5": {"Vzz_1e21_V_per_m2": 2.68, "asymmetry": 0.04, "isotope": "2H", "quadrupole_coupling_size_MHz": 0.185, "highest_NQR_line_MHz": 0.141}, "H6": {"Vzz_1e21_V_per_m2": 2.84, "asymmetry": 0.04, "isotope": "2H", "quadrupole_coupling_size_MHz": 0.196, "highest_NQR_line_MHz": 0.149}, "H7": {"Vzz_1e21_V_per_m2": 2.76, "asymmetry": 0.03, "isotope": "2H", "quadrupole_coupling_size_MHz": 0.191, "highest_NQR_line_MHz": 0.144}, "H8": {"Vzz_1e21_V_per_m2": 2.7, "asymmetry": 0.02, "isotope": "2H", "quadrupole_coupling_size_MHz": 0.187, "highest_NQR_line_MHz": 0.141}, "H9": {"Vzz_1e21_V_per_m2": 2.79, "asymmetry": 0.03, "isotope": "2H", "quadrupole_coupling_size_MHz": 0.193, "highest_NQR_line_MHz": 0.146}, "H10": {"Vzz_1e21_V_per_m2": 2.77, "asymmetry": 0.02, "isotope": "2H", "quadrupole_coupling_size_MHz": 0.191, "highest_NQR_line_MHz": 0.144}, "H11": {"Vzz_1e21_V_per_m2": 2.72, "asymmetry": 0.01, "isotope": "2H", "quadrupole_coupling_size_MHz": 0.188, "highest_NQR_line_MHz": 0.142}, "H12": {"Vzz_1e21_V_per_m2": 2.73, "asymmetry": 0.03, "isotope": "2H", "quadrupole_coupling_size_MHz": 0.188, "highest_NQR_line_MHz": 0.143}, "H13": {"Vzz_1e21_V_per_m2": 2.75, "asymmetry": 0.03, "isotope": "2H", "quadrupole_coupling_size_MHz": 0.19, "highest_NQR_line_MHz": 0.144}, "H14": {"Vzz_1e21_V_per_m2": 2.9, "asymmetry": 0.07, "isotope": "2H", "quadrupole_coupling_size_MHz": 0.201, "highest_NQR_line_MHz": 0.154}, "H15": {"Vzz_1e21_V_per_m2": 2.77, "asymmetry": 0.03, "isotope": "2H", "quadrupole_coupling_size_MHz": 0.191, "highest_NQR_line_MHz": 0.145}, "O1": {"Vzz_1e21_V_per_m2": 22.3, "asymmetry": 0.95, "isotope": "17O", "quadrupole_coupling_size_MHz": 13.8, "highest_NQR_line_MHz": 3.69}, "O2": {"Vzz_1e21_V_per_m2": 22.5, "asymmetry": 0.48, "isotope": "17O", "quadrupole_coupling_size_MHz": 13.9, "highest_NQR_line_MHz": 4.01}, "N": {"Vzz_1e21_V_per_m2": 6.32, "asymmetry": 0.86, "Vzz_axis": "at 51° to its shortest bond (to O)", "isotope": "14N", "quadrupole_coupling_size_MHz": 3.12, "highest_NQR_line_MHz": 3.01}}}, "structure": {"cell": {"a": 6.839, "b": 8.54, "c": 8.847, "alpha": 70.29, "beta": 72.46, "gamma": 80.49}, "sites": [["C", "2i", 0.0197, 0.2424, 0.1299], ["C", "2i", 0.0437, 0.9066, 0.7161], ["C", "2i", 0.072, 0.7535, 0.0048], ["C", "2i", 0.2628, 0.8265, 0.973], ["C", "2i", 0.2767, 0.6496, 0.2543], ["C", "2i", 0.2745, 0.9229, 0.6667], ["C", "2i", 0.3186, 0.6796, 0.4007], ["C", "2i", 0.3387, 0.9528, 0.8053], ["C", "2i", 0.3495, 0.4733, 0.2466], ["C", "2i", 0.3627, 0.7781, 0.0924], ["H", "2i", -0.0045, 0.8915, 0.615], ["H", "2i", 0.0331, 0.6419, 0.8369], ["H", "2i", 0.0363, 0.9788, 0.2596], ["H", "2i", 0.1865, 0.2427, 0.0816], ["H", "2i", 0.2433, 0.5903, 0.5174], ["H", "2i", 0.2631, 0.806, 0.404], ["H", "2i", 0.2772, 0.3826, 0.364], ["H", "2i", 0.2756, 0.0775, 0.8127], ["H", "2i", 0.3134, 0.4517, 0.1435], ["H", "2i", 0.3181, 0.0265, 0.5524], ["H", "2i", 0.3568, 0.8095, 0.6408], ["H", "2i", 0.4842, 0.6648, 0.3862], ["H", "2i", 0.5058, 0.9536, 0.7761], ["H", "2i", 0.5081, 0.8257, 0.0744], ["H", "2i", 0.5161, 0.4575, 0.2263], ["O", "2i", 0.0512, 0.6708, 0.2912], ["O", "2i", 0.1925, 0.3913, 0.7944], ["N", "2i", 0.0253, 0.326, 0.8419]], "relaxed_in": "r²SCAN+rVV10", "starting_structure": "a measured one from the Crystallography Open Database"}, "ground_state": {"method": "r²SCAN+rVV10", "program": "dft", "energy_above_hull_meV_per_atom": 249, "magnetic_order": "none"}, "notes_on_the_results": {"notes": ["By Löwdin's projections, N's p orbital along the axis of Vzz holds 0.96 electrons, and the two across it 1.22 each on average. These counts move charge from anions to cations, so they compare only between sites with like neighbours, and to about 0.03 electron. In our tests such counts followed large changes of a gradient, but not always those of about 10%.", "Where the asymmetry is near 1, Vzz's sign and axis say little."]}, "run_times": {"this_property": ["r²SCAN+rVV10 single point with electric field gradients (56 atoms, 96 k-points): 22 s on 16 vCPUs (Intel Xeon).", "r²SCAN+rVV10 single point (56 atoms, 96 k-points): 41 s on 16 vCPUs (Intel Xeon).", "Together these used 17 vCPU-minutes."]}}